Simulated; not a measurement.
{"formula": "Mn5GeBr12", "space_group": "C2/m", "property": "relaxed structure and formation energy", "method": {"name": "r²SCAN+U+rVV10 (U = 1.7 eV on Mn)", "program": "dft", "known_error": "On oxides and halides with a U in our tests, it missed measured formation enthalpies by 0.03 eV per atom and volumes by 2% on average. Its competing phases and elements may have used any of our builds. Put on one zero, their energies agreed within 0.13 meV per atom in nine of ten, but about one magnetic run in fifty ended in another state."}, "notes": ["The hull is built from a list of measured and predicted phases of these elements, in the same method. Most of those were relaxed by a learned potential and then loosely by DFT, which in a few left the potential's cell as it was.", "The energies of the metals with a U, and of O₂, F₂ and Cl₂, each have a shift that is fitted to measured formation enthalpies.", "A label such as Mn1 counts that element's sites, in the structure's order.", "Our list of phases has no other structure of this formula, so none was compared.", "In our tests on five chlorides and bromides, the gap in r²SCAN with a U was up to 1.5 eV too narrow.", "r²SCAN+U+rVV10 can choose the wrong magnetic order, or give one to a crystal that really has none."], "caution": "Some of these results are doubtful; see the notes after them.", "values": {"formation_energy_eV_per_atom": -1.14, "energy_above_hull_meV_per_atom": 3, "band_gap_eV": 3.21, "density_g_per_cm3": 4.41, "volume_Å3_per_atom": 27.31, "magnetic_order": "ferrimagnetic", "kind_of_order_is_decided_in_this_method": false, "net_moment_μB_per_formula_unit": 5.0, "dimensions_of_bonding": 2, "is_polar": false, "nearest_neighbours_Å": {"Mn–Br": 2.7, "Ge–Br": 2.79}, "neighbours": {"Mn1, Mn2 and Mn3": "6 Br at 2.70 to 2.71 Å [MnBr₆ octahedron]", "Ge": "6 Br at 2.79 Å [GeBr₆ octahedron]", "Br1 and Br4": "2 Mn at 2.70 Å and 1 Ge at 2.79 Å", "Br2 and Br3": "3 Mn at 2.70 to 2.71 Å"}, "shortest_distances_of_other_pairs_Å": {"Mn–Mn": 3.88, "Mn–Ge": 3.89}, "lowest_mixture_of_other_formulas": [{"formula": "MnBr2", "space_group": "P-3m1", "share_of_atoms": 0.833, "formation_energy_eV_per_atom": -1.259, "structure_is_from": "the Materials Project"}, {"formula": "GeBr2", "space_group": "P2_1/c", "share_of_atoms": 0.167, "formation_energy_eV_per_atom": -0.563, "structure_is_from": "the Materials Project"}], "energy_above_that_mixture_meV_per_atom": 3}, "structure": {"cell": {"a": 6.734, "b": 11.664, "c": 12.716, "beta": 100.17}, "sites": [["Mn", "2a", 0, 0, 0], ["Mn", "4g", 0, 0.3335, 0], ["Mn", "4h", 0, 0.1667, 0.5], ["Ge", "2d", 0, 0.5, 0.5], ["Br", "4i", 0.1962, 0, 0.6238], ["Br", "4i", 0.3737, 0, 0.1207], ["Br", "8j", 0.1267, 0.1666, 0.8799], ["Br", "8j", 0.2139, 0.3274, 0.6238]], "relaxed_in": "r²SCAN+U+rVV10 (U = 1.7 eV on Mn)", "before_relaxation": {"source": "a guess, made by putting other elements into a known structure and scaling its cell", "space_group": "C2/m", "cell": {"a": 6.752, "b": 11.705, "c": 13.791, "beta": 90.13}, "sites": [["Mn", "2a", 0, 0, 0], ["Mn", "4g", 0, 0.3333, 0], ["Mn", "4h", 0, 0.1666, 0.5], ["Ge", "2d", 0, 0.5, 0.5], ["Br", "4i", 0.1344, 0, 0.6128], ["Br", "4i", 0.3339, 0, 0.1052], ["Br", "8j", 0.1664, 0.1666, 0.895], ["Br", "8j", 0.1836, 0.317, 0.6127]]}}, "notes_on_the_results": {"notes": ["DFT reaches this structure both by itself and after a learned potential has taken the relaxation's first steps. No distortion of lower symmetry was looked for, except any that an order of spins or orbitals brings, so the crystal may be unstable against one.", "The crystal's relaxation moved far from the starting structure.", "Through their 6 Br, Mn1 and Mn2 each share edges with 6 Mn. Through its 6 Br, Mn3 shares edges with 3 Mn and 3 Ge. Through its 6 Br, Ge shares edges with 6 Mn.", "The strongest bonds, judged by their lengths, form layers, and the shortest contact between those is Br–Br at 3.89 Å.", "The formation energy is relative to Mn's fitted energy, diamond Ge and solid Br₂.", "The magnetic order is undecided, since the lowest states are too close to rank with confidence.", "Occupations of the d shells' natural orbitals, out of 1 for each spin, with U = 1.7 eV on Mn: Mn1, majority 1.00 × 5 and minority 0.10 × 2, 0.02 × 3; Mn2, majority 1.00 × 5 and minority 0.10 × 2, 0.02 × 3; Mn3, majority 1.00 × 5 and minority 0.10 × 2, 0.02 × 3.", "Whether the band gap is direct is left open, since the calculated cell is nearly 3 copies of a smaller one, whose bands it folds together."]}, "run_times": {"relaxation_and_ground_state": ["The learned potential PET-OMat, first guess at the structure, which DFT may not use (18 atoms): 7 s on 4 vCPUs (Intel Xeon).", "r²SCAN+U+rVV10 single point, 40 runs (spin-polarised): from 8 s (18 atoms, 24 k-points, light settings) to 28 s (36 atoms, 12 k-points, light settings) on 16 vCPUs (Intel Xeon), summing to 10 min.", "r²SCAN+U+rVV10 single point (18 atoms, 16 k-points, spin-polarised): 39 s on 4 vCPUs (Intel Xeon).", "r²SCAN+U+rVV10 relaxation, 8 runs (spin-polarised): from 7 s (18 atoms, 12 k-points, 2 steps) to 54 s (36 atoms, 48 k-points, 2 steps) on 16 vCPUs (Intel Xeon), summing to 4.4 min.", "r²SCAN+U+rVV10 single point with band energies, 3 runs (18 atoms, 96 k-points, spin-polarised): from 32 s (bands at 30 k-points) to 40 s (bands at 68 k-points) on 16 vCPUs (Intel Xeon), summing to 1.8 min.", "Together these used 4.5 vCPU-hours."]}}